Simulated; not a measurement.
{"formula": "CrMnGa", "space_group": "I4mm", "property": "magnetic ground state among collinear orders", "method": {"name": "r²SCAN", "program": "dft", "known_error": "On metals of V to Ni other than oxides and halides in our tests, it told rightly whether a magnet has a net moment or is an antiferromagnet in 82 of 96, made strong magnets' net moments 14% too large on average, and gave moments to 13 of 22 that have no magnetic order. Its competing phases and elements may have used any of our builds. Put on one zero, their energies agreed within 0.13 meV per atom in nine of ten, but about one magnetic run in fifty ended in another state."}, "notes": ["The moments are spins alone, and a site's is that within a sphere whose radius is about 0.4 of its atom's shortest bond.", "r²SCAN puts the magnetic metals Cr, Fe and Co too low in energy beside many of their compounds, so one that has been made can seem unstable, most of all where that element is among its competing phases.", "Plain r²SCAN's moments in the antiferromagnetic metals that we tested were about right where the measured ones are large, but 1 to 2 μB too high where those are about 2 μB or less. Plain r²SCAN also gives moments, small or large, to many metals that have no magnetic order.", "r²SCAN's large moments on Cr or Mn made several metals' volumes over 5% too large in our tests."], "caution": "Some of these results are doubtful; see the notes after them.", "values": {"magnetic_order": "antiferromagnetic", "kind_of_order_is_decided_in_this_method": true, "net_moment_μB_per_formula_unit": 0.0, "site_moments_μB": {"Cr": [3.13, -3.13], "Mn": [3.5, -3.5], "Ga": [0.11, -0.11]}, "list_of_orders": [{"order": "the ground state's order (spins opposed in all of the Cr–Mn pairs at 2.62 Å and none at 2.96 Å)", "energy_meV_per_magnetic_atom": -499}, {"order": "Cr opposed to Mn (spins opposed in all of the Cr–Mn pairs at 2.62 Å and all at 2.96 Å)", "energy_meV_per_magnetic_atom": -430}, {"order": "spins opposed in half of the Cr–Mn pairs at 2.62 Å and all at 2.96 Å", "energy_meV_per_magnetic_atom": -373}, {"order": "spins opposed in half of the Cr–Mn pairs at 2.62 Å and none at 2.96 Å", "energy_meV_per_magnetic_atom": -248}, {"order": "parallel spins (2.5 μB on Cr)", "energy_meV_per_magnetic_atom": 0}]}, "structure": {"cell": {"a": 3.14, "c": 8.69}, "sites": [["Cr", "2a", 0, 0, 0], ["Mn", "2a", 0, 0, 0.3407], ["Ga", "2a", 0, 0, 0.6731]], "relaxed_in": "r²SCAN", "starting_structure": "a calculated one from the Alexandria database"}, "ground_state": {"method": "r²SCAN", "program": "dft", "energy_above_hull_meV_per_atom": 45}, "notes_on_the_results": {"notes": ["By their coarse meshes of k-points, the list's energies can be several meV off.", "Spins are opposed in all of the Cr–Mn pairs at 2.62 Å and in none at 2.96 Å. The spins form alternating (100) layers, 1.6 Å apart.", "This is the lowest state found from 21 collinear starts. The list's distances and energies, per Cr or Mn atom, are from rougher runs with fewer k-points, on one structure close to the final one. With the two compared states relaxed and with the full k-points, this state lies 45 meV per Cr or Mn atom below the state that parallel spins led to. Some spins of a parallel start turned over by themselves, so there is no relaxed parallel state to compare with. The list leaves out further states, from −93 up."]}}